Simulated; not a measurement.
{"formula": "UO2F2", "space_group": "R-3m", "property": "spin–orbit splittings at the band edges", "method": {"name": "r²SCAN with spin–orbit coupling", "program": "dft", "known_error": "In our tests on 11 semiconductors with no atom heavier than tellurium, r²SCAN's split-off energies were typically 5% under the measured ones (in Carrier and Wei, arXiv:cond-mat/0403409), while its gaps are usually too narrow, and its spin splittings have had only one test against measurement (Sakano et al., arXiv:1205.3005)."}, "notes": ["The bands, and so the gap, were made self-consistent with spin–orbit coupling, with no atom moved.", "The crystal has an inversion, which with time reversal keeps every level twofold, so no band's spins are split.", "The remaining notes are on the crystal's structure and ground state.", "Where empty 5f levels set the gap, that in r²SCAN+rVV10 can be far narrower than a hybrid functional's, and we haven't tested it against measurement.", "With spin–orbit coupling a gap in r²SCAN+rVV10 is usually too narrow, so it needn't be nearer the real one than the gap without."], "caution": "The crystal's structure or ground state is in some doubt; see the notes after the results.", "values": {"r²SCAN_gap_without_the_coupling_eV": 2.72, "r²SCAN_gap_with_the_coupling_eV": 2.17, "valence_top_at": "Γ", "conduction_bottom_at": "Γ", "valence_spin_splitting_meV": 0, "valence_spin_splitting_coefficient_α_eV_Å": 0, "conduction_spin_splitting_meV": 0, "conduction_spin_splitting_coefficient_α_eV_Å": 0}, "structure": {"cell": {"a": 4.208, "c": 14.994}, "sites": [["U", "3a", 0, 0, 0], ["O", "6c", 0, 0, 0.1166], ["F", "6c", 0, 0, 0.3361]], "relaxed_in": "r²SCAN+rVV10", "starting_structure": "a calculated one from the Materials Project"}, "ground_state": {"method": "r²SCAN+rVV10", "program": "dft", "energy_above_hull_meV_per_atom": 0, "magnetic_order": "none"}, "notes_on_the_results": {"notes": ["Without the coupling, neither edge is a threefold level that lies clear of the other bands, so no split-off energy is given.", "The remaining notes are on the crystal's structure and ground state.", "Learned potentials relaxed some other structures of this formula and put them higher, and DFT didn't calculate them, so one may still be lower."]}, "run_times": {"this_property": ["r²SCAN single point, 2 runs (5 atoms): 4 s (196 k-points) and 7 s (675 k-points) on 4 vCPUs (AMD EPYC).", "r²SCAN single point with band energies, 2 runs (5 atoms, 196 k-points): 4 s (bands at 11 k-points) and 7 s (bands at 91 k-points) on 4 vCPUs (AMD EPYC).", "r²SCAN+SOC single point with band energies (5 atoms, 196 k-points, with a search for the band edges over many further k-points): 9 s on 16 vCPUs (AMD EPYC).", "Together these used 3.9 vCPU-minutes."]}}